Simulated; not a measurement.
{"formula": "Y2Pt3Al4Ge", "space_group": "P-4m2", "property": "plasma frequency and Fermi velocity", "method": {"name": "r²SCAN", "program": "The DFT code and BoltzTraP2 26.3.1", "known_error": "In our tests on 28 metals, its plasma frequencies missed the measured ones by 13% in the median and were mostly too high, most of all in the magnets Fe and FeSn, at 1.7 and 2.6 times the measured."}, "notes": ["BoltzTraP2 interpolated the bands from 720 irreducible k-points. The sums over the Fermi surface are at 300 K, without spin–orbit coupling. The plasma frequency is Drude's, unscreened. All electrons are taken to have one mean free path λ, which isn't calculated. Correlations that make electrons heavier are left out."], "values": {"plasma_frequency_eV": 4.72, "rms_fermi_velocity_1e5_m_per_s": 5.67, "resistivity_times_mean_free_path_1e-16_ohm_m2": 13.8, "lowest_plasma_frequency_eV": 2.67, "highest_plasma_frequency_eV": 5.46, "resistivity_times_mean_free_path_along_best_axis_1e-16_ohm_m2": 10.5, "resistivity_times_mean_free_path_along_worst_axis_1e-16_ohm_m2": 37.2}, "structure": {"cell": {"a": 4.209, "c": 10.432}, "sites": [["Y", "2g", 0, 0.5, 0.2512], ["Pt", "1a", 0, 0, 0], ["Pt", "2g", 0, 0.5, 0.6318], ["Al", "1c", 0.5, 0.5, 0.5], ["Al", "1d", 0, 0, 0.5], ["Al", "2g", 0, 0.5, 0.8622], ["Ge", "1b", 0.5, 0.5, 0]], "relaxed_in": "r²SCAN", "starting_structure": "a calculated one from the Alexandria database"}, "ground_state": {"method": "r²SCAN", "program": "dft", "energy_above_hull_meV_per_atom": 85, "magnetic_order": "none"}, "notes_on_the_results": {"notes": ["The plasma frequency is 5.46 eV in the ab plane and 2.67 along c, with a root mean square of 4.72. On their own k-mesh, these sums have 0.49 states per eV and atom at the Fermi level.", "The resistivity times λ is 10.5 × 10⁻¹⁶ Ω m² in the ab plane and 37.2 along c, with a harmonic mean of 13.8."]}, "run_times": {"this_property": ["r²SCAN single point with band energies (10 atoms, 256 k-points, bands at 50 k-points): 20 s on 4 vCPUs (AMD EPYC).", "r²SCAN single point with band energies, 6 runs (10 atoms, 256 k-points): from 8 s (bands at 276 k-points) to 21 s (bands at 720 k-points) on 16 vCPUs (AMD EPYC), summing to 87 s.", "BoltzTraP2, band interpolation and Boltzmann transport, 4 runs (10 atoms): from 5 s (6 bands, 50 irreducible k-points) to 8 s (7 bands, 720 irreducible k-points) on 4 vCPUs (Intel Xeon), summing to 24 s.", "Together these used 26 vCPU-minutes."]}}